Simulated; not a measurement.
{"series": "Scattering at the faces of Mo (bcc), with a thin quenched layer of Ta", "what_changes": "the face", "about": "These values are gathered from the members' own records, and the series may have further members that aren't given here. A pair of members is compared in the methods that have both. The methods disagree on it if two put it in opposite orders, each by more than any stated margin, and it's otherwise too close to tell if one is within that margin. Signs are counted likewise. A percentage is null where the mean size is within the margin. Agreement between methods doesn't show that they're right.", "quantities": [{"quantity": "drift_lost", "methods_and_checks": ["Plane-wave PAW DFT in the DFT code gave the probabilities with which the face reflects each Bloch state at the Fermi level of a half-infinite crystal into each other one. Boltzmann's equation then gave what that costs a current along the face, with the crystal's own band velocities and one mean free path for all states. Nothing is fitted. Structures were relaxed in r²SCAN (with rVV10 under a sheet), in cells about 1 nm wide, but for steps and ordered layers. A learned potential first relaxed any defects and roughness, and annealed or melted any cover that was laid at random, which may have ordered. All methods share those structures. Faces and their endings were chosen by their geometry, and not by their energies. drift_lost is 0 for a face that keeps every electron's velocity along it, and 1 for a diffuse one, and it passes 1 where electrons are turned back. One minus it is the specularity that gives a thick film the same resistivity under Fuchs' boundary condition on this crystal's own Fermi surface. That isn't the one that the free-electron formula would fit, nor the share that keeps its wavevector. The added resistivity times the thickness is for one such face on a film that is much thicker than the mean free path, and doesn't depend on that path. Both are means over the current's directions in the face, unless one is named. A point defect's cross-section is the rise in drift_lost over the flat bare face's, times the area for each defect. The atoms are frozen. Left out are roughness on scales beyond the cell, any conduction by surface states or by a covering layer itself, collisions while an electron lingers at the face, and a thin film's own quantised bands. This method missed its lab check. The main method differed from 14 measured rises in resistivity of thin single-crystal films, of 6 elemental metals, by a factor of 1.8 on average (all too low), with a guessed roughness or cover and the other face diffuse. In the one magnet it was over fourfold too low. It differed from 12 measured effects of covering or roughening a face by a factor of 2.0 on average, and on differences between one metal's covers did hardly better than predicting none. Nearly all of those measurements are from one laboratory. No compound has a firm check. Earlier calculations of scattering at faces missed too. For adsorbates in eight small cells, a cutoff of 570 eV, a thicker slab and a denser self-consistent mesh each moved drift_lost by at most 1.5%, four times the summed k-points by at most 3% (but one bare face's by 7%), and a deeper and finer relaxation by at most 6%. Cells 1.5 times as wide moved it by at most 3% for four rough faces and by +13% for an oxidised one, and raised four lone adsorbates' cross-sections by 0 to 23%. A smearing of 0.2 eV can itself change a face's reflections. Quantum wave packets, in tight-binding models fitted to DFT, were run on wide unrelaxed films 4 to 10 nm thick, with a lifetime of 15 fs. Their rise over the bulk's resistivity was the following multiple of this model's for the same finite film: 1.07 to 1.4 for rough Cu(111) and Cu(100), 1.4 to 1.6 for rough Rh(111), 1.6 to 2.4 for rough Mo(100), 0.8 to 0.9 for flat Cu(111), 1.2 to 1.3 for flat Rh(111), and 1.6 to 1.9 for flat Mo(100). On flat Cu(100) they gave a rise of 2 to 4%, where this model gives under 0.5%."], "members": [{"member": "Mo(110)", "note": "So thin a metal can crystallise as it cools, and its scattering then hangs on how its count of atoms fits the cell. Here each sample formed planes, of 16+16 atoms. The two samples have the same energy within 5 meV, and are probably one ordered structure, so their mean isn't one over disorder.", "r²SCAN": 0.089, "PBEsol": 0.076, "LAK": 0.089}, {"member": "Mo(100)", "note": "In this cell the flat bare face is reconstructed, with its outermost atoms 0.25 Å rms off the crystal's period. It may differ in another cell or when warm. So thin a metal can crystallise as it cools, and its scattering then hangs on how its count of atoms fits the cell. Here each sample formed planes, of 16+16+15+1 atoms.", "r²SCAN": 0.703, "PBEsol": 0.695, "LAK": 0.727}, {"member": "Mo(211)", "note": "So thin a metal can crystallise as it cools, and its scattering then hangs on how its count of atoms fits the cell. Here each sample formed planes, of 12+12+11+1 or 12+12+9+3 atoms.", "r²SCAN": 0.682, "PBEsol": 0.697, "LAK": 0.684}], "agreement": {"margin": 0.02, "all methods": {"on_each_member's_sign": {"agree": 3, "disagree": 0}, "on_each_pair's_order": {"agree": 2, "disagree": 0, "too_close_to_tell": 1}}, "PBEsol against r²SCAN": {"on_each_member's_sign": {"agree": 3, "disagree": 0}, "on_each_pair's_order": {"agree": 2, "disagree": 0, "too_close_to_tell": 1}, "mean_difference": -0.002, "mean_absolute_difference_as_percent_of_the_mean_size": 2.4, "mean_absolute_difference_in_changes_between_members_as_percent_of_their_mean_size": 4.6}, "LAK against r²SCAN": {"on_each_member's_sign": {"agree": 3, "disagree": 0}, "on_each_pair's_order": {"agree": 3, "disagree": 0}, "mean_difference": 0.00867, "mean_absolute_difference_as_percent_of_the_mean_size": 1.8, "mean_absolute_difference_in_changes_between_members_as_percent_of_their_mean_size": 3.9}}}, {"quantity": "one face's added resistivity times the film's thickness, in µΩ cm nm", "methods_and_checks": ["Plane-wave PAW DFT in the DFT code gave the probabilities with which the face reflects each Bloch state at the Fermi level of a half-infinite crystal into each other one. Boltzmann's equation then gave what that costs a current along the face, with the crystal's own band velocities and one mean free path for all states. Nothing is fitted. Structures were relaxed in r²SCAN (with rVV10 under a sheet), in cells about 1 nm wide, but for steps and ordered layers. A learned potential first relaxed any defects and roughness, and annealed or melted any cover that was laid at random, which may have ordered. All methods share those structures. Faces and their endings were chosen by their geometry, and not by their energies. drift_lost is 0 for a face that keeps every electron's velocity along it, and 1 for a diffuse one, and it passes 1 where electrons are turned back. One minus it is the specularity that gives a thick film the same resistivity under Fuchs' boundary condition on this crystal's own Fermi surface. That isn't the one that the free-electron formula would fit, nor the share that keeps its wavevector. The added resistivity times the thickness is for one such face on a film that is much thicker than the mean free path, and doesn't depend on that path. Both are means over the current's directions in the face, unless one is named. A point defect's cross-section is the rise in drift_lost over the flat bare face's, times the area for each defect. The atoms are frozen. Left out are roughness on scales beyond the cell, any conduction by surface states or by a covering layer itself, collisions while an electron lingers at the face, and a thin film's own quantised bands. This method missed its lab check. The main method differed from 14 measured rises in resistivity of thin single-crystal films, of 6 elemental metals, by a factor of 1.8 on average (all too low), with a guessed roughness or cover and the other face diffuse. In the one magnet it was over fourfold too low. It differed from 12 measured effects of covering or roughening a face by a factor of 2.0 on average, and on differences between one metal's covers did hardly better than predicting none. Nearly all of those measurements are from one laboratory. No compound has a firm check. Earlier calculations of scattering at faces missed too. For adsorbates in eight small cells, a cutoff of 570 eV, a thicker slab and a denser self-consistent mesh each moved drift_lost by at most 1.5%, four times the summed k-points by at most 3% (but one bare face's by 7%), and a deeper and finer relaxation by at most 6%. Cells 1.5 times as wide moved it by at most 3% for four rough faces and by +13% for an oxidised one, and raised four lone adsorbates' cross-sections by 0 to 23%. A smearing of 0.2 eV can itself change a face's reflections. Quantum wave packets, in tight-binding models fitted to DFT, were run on wide unrelaxed films 4 to 10 nm thick, with a lifetime of 15 fs. Their rise over the bulk's resistivity was the following multiple of this model's for the same finite film: 1.07 to 1.4 for rough Cu(111) and Cu(100), 1.4 to 1.6 for rough Rh(111), 1.6 to 2.4 for rough Mo(100), 0.8 to 0.9 for flat Cu(111), 1.2 to 1.3 for flat Rh(111), and 1.6 to 1.9 for flat Mo(100). On flat Cu(100) they gave a rise of 2 to 4%, where this model gives under 0.5%."], "members": [{"member": "Mo(110)", "note": "So thin a metal can crystallise as it cools, and its scattering then hangs on how its count of atoms fits the cell. Here each sample formed planes, of 16+16 atoms. The two samples have the same energy within 5 meV, and are probably one ordered structure, so their mean isn't one over disorder.", "r²SCAN": 0.93, "PBEsol": 0.78, "LAK": 0.97}, {"member": "Mo(100)", "note": "In this cell the flat bare face is reconstructed, with its outermost atoms 0.25 Å rms off the crystal's period. It may differ in another cell or when warm. So thin a metal can crystallise as it cools, and its scattering then hangs on how its count of atoms fits the cell. Here each sample formed planes, of 16+16+15+1 atoms.", "r²SCAN": 8.99, "PBEsol": 8.51, "LAK": 9.77}, {"member": "Mo(211)", "note": "So thin a metal can crystallise as it cools, and its scattering then hangs on how its count of atoms fits the cell. Here each sample formed planes, of 12+12+11+1 or 12+12+9+3 atoms.", "r²SCAN": 7.83, "PBEsol": 7.76, "LAK": 8.11}], "agreement": {"margin": 0.3, "all methods": {"on_each_member's_sign": {"agree": 3, "disagree": 0}, "on_each_pair's_order": {"agree": 3, "disagree": 0}}, "PBEsol against r²SCAN": {"on_each_member's_sign": {"agree": 3, "disagree": 0}, "on_each_pair's_order": {"agree": 3, "disagree": 0}, "mean_difference": -0.233, "mean_absolute_difference_as_percent_of_the_mean_size": 3.9, "mean_absolute_difference_in_changes_between_members_as_percent_of_their_mean_size": 5.1}, "LAK against r²SCAN": {"on_each_member's_sign": {"agree": 3, "disagree": 0}, "on_each_pair's_order": {"agree": 3, "disagree": 0}, "mean_difference": 0.367, "mean_absolute_difference_as_percent_of_the_mean_size": 6.2, "mean_absolute_difference_in_changes_between_members_as_percent_of_their_mean_size": 9.2}}}]}